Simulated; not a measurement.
{"formula": "Rb3CeP2Se8", "space_group": "P2_1/c", "property": "band gap", "method": {"name": "HSE06, without phonons or spin–orbit coupling", "program": "dft", "known_error": "We have no test on such magnets, and in our tests on 44 magnetic insulators of 3d metals HSE06 missed the measured gap by 0.7 eV on average."}, "notes": ["Coordinates of k are in the reciprocal axes of the conventional cell.", "The remaining notes are on the crystal's structure and ground state.", "r²SCAN leaves the 4f electron of trivalent Ce at the Fermi level, which can make an insulator a metal. A partly filled 4f shell has several states in r²SCAN, and a calculation can end in one that is up to 0.1 eV per atom above the lowest.", "r²SCAN+rVV10 can choose the wrong magnetic order, or give one to a crystal that really has none."], "caution": "The crystal's structure or ground state is in some doubt; see the notes after the results.", "values": {"band_gap_eV": 2.37, "gap_type": "direct", "valence_top_at": "zone-boundary point k = (0.5, 0, 0.5)", "conduction_bottom_at": "zone-boundary point k = (0.5, 0, 0.5)", "least_direct_gap_eV": 2.37}, "structure": {"cell": {"a": 9.513, "b": 18.127, "c": 10.016, "beta": 89.34}, "sites": [["Rb", "4e", 0.0995, 0.2089, 0.141], ["Rb", "4e", 0.2352, 0.0315, 0.5182], ["Rb", "4e", 0.3969, 0.7036, 0.858], ["Ce", "4e", 0.2755, 0.5129, 0.4705], ["P", "4e", 0.0273, 0.5991, 0.7237], ["P", "4e", 0.4962, 0.1054, 0.243], ["Se", "4e", 0.0409, 0.0217, 0.1813], ["Se", "4e", 0.0732, 0.6272, 0.9294], ["Se", "4e", 0.1734, 0.6567, 0.5869], ["Se", "4e", 0.1907, 0.1298, 0.8286], ["Se", "4e", 0.277, 0.6177, 0.2269], ["Se", "4e", 0.3757, 0.182, 0.3652], ["Se", "4e", 0.4511, 0.5149, 0.7505], ["Se", "4e", 0.4627, 0.1257, 0.0268]], "relaxed_in": "r²SCAN+rVV10", "starting_structure": "a calculated one from the Materials Project"}, "ground_state": {"method": "r²SCAN+rVV10", "program": "dft", "energy_above_hull_meV_per_atom": 0, "band_gap_eV": 0.87, "magnetic_order": "antiferromagnetic", "kind_of_order_is_decided_in_this_method": false}, "notes_on_the_results": {"notes": ["The remaining notes are on the crystal's structure and ground state.", "The magnetic order is undecided, since the lowest states are too close to rank with confidence."]}, "run_times": {"this_property": ["HSE06 single point with band energies, with its SCF unconverged (56 atoms, 4 k-points, bands at 1 k-point, spin-polarised): 20 min on 32 vCPUs (Intel Xeon).", "HSE06 single point with band energies (56 atoms, 4 k-points, bands at 1 k-point, spin-polarised): 9.3 h on 32 vCPUs (Intel Xeon).", "Together these used 308 vCPU-hours."]}}